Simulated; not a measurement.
{"formula": "Ba3Al4O9", "space_group": "P-1", "property": "surface energy and band edges", "of": {"face": "(0 1 0)", "terminations": ["O, with 2 Al at 0.37 Å beneath it as cut", "Ba, with O at 0.20 Å beneath it as cut"]}, "method": {"name": "r²SCAN on a slab, with HSE06 for the band edges that are marked so", "program": "dft", "known_error": "In our tests on ten faces, ionisation energies were on average 0.4 eV off in HSE06 and 0.8 in r²SCAN, and up to 1.1 and 1.7 too low (MgO), and seven faces' affinities 0.3 and 0.4 eV off on average, and up to 0.9 and 1.2; the surface energy is untested."}, "notes": ["The band edges are the crystal's own, and leave out the face's states in the gap, which either side may hold.", "The cut breaks 10.8 Ba–O (2.61 to 2.96 Å) and 3.1 Al–O (1.76 to 1.78 Å) bonds per nm², for the two new faces together.", "The slab's two sides differ, so its energy and stress are their means, and any pair of numbers is in the order of the terminations.", "The slab is bare and stoichiometric. A learned potential (PET-OMat) chose its cut and starting positions, from which r²SCAN relaxed it, with its middle held. A reconstruction may have been missed.", "The remaining notes are on the crystal's structure and ground state.", "The gap in r²SCAN is typically 20 to 30% too narrow, by our tests."], "caution": "Some of these results are doubtful; see the notes after them.", "structure": {"cell": {"a": 6.934, "b": 8.154, "c": 9.764, "alpha": 85.05, "beta": 73.61, "gamma": 73.7}, "sites": [["Ba", "2i", 0.0485, 0.0545, 0.1945], ["Ba", "2i", 0.1764, 0.5607, 0.1523], ["Ba", "2i", 0.3032, 0.2176, 0.4627], ["Al", "2i", 0.2607, 0.7221, 0.433], ["Al", "2i", 0.3338, 0.5581, 0.7323], ["Al", "2i", 0.414, 0.1848, 0.8057], ["Al", "2i", 0.4339, 0.8225, 0.9112], ["O", "2i", 0.0386, 0.7902, 0.371], ["O", "2i", 0.2044, 0.6995, 0.6196], ["O", "2i", 0.2317, 0.382, 0.7913], ["O", "2i", 0.2809, 0.0292, 0.8796], ["O", "2i", 0.2953, 0.6813, 0.8825], ["O", "2i", 0.3101, 0.2308, 0.1939], ["O", "2i", 0.3985, 0.5183, 0.3546], ["O", "2i", 0.4162, 0.7982, 0.0947], ["O", "2i", 0.4236, 0.8656, 0.3731]], "relaxed_in": "r²SCAN", "starting_structure": "a guess, made by putting other elements into another crystal's structure, and relaxing or resizing it with learned potentials", "slab": {"atoms": 96, "thickness_A": 23.5, "surface_cell": {"a": 6.93, "b": 9.76, "gamma": 106.4}}}, "values": {"mean_surface_energy_J_per_m2": 1.01, "ionisation_energy_eV": [5.77, 4.38], "electron_affinity_eV": [1.35, -0.04], "ionisation_energy_hse06_eV": [6.5, 5.09], "electron_affinity_hse06_eV": [1.09, -0.33], "filled_surface_states_above_valence_top_eV": 0.36, "mean_tensile_surface_stress_averaged_over_directions_N_per_m": -0.1, "outer_atoms_move_out_from_slab_middle_A": [{"O": -0.2}, {"Ba": -0.16}]}, "ground_state": {"method": "r²SCAN", "program": "dft", "energy_above_hull_meV_per_atom": 0, "magnetic_order": "none"}, "notes_on_the_results": {"notes": ["Relaxing forms new Al–O bonds of 1.93 Å in place of severed ones.", "It moves Al atoms by up to 1.0 Å, so the values are of a face that has rearranged, and may no longer end as it was cut.", "The slab's lowest empty level lies 0.6 eV below the crystal's conduction band. It isn't counted as a state of the face, since it is bound by under 0.7 eV, if at all, and so probably spreads into the vacuum."]}, "run_times": {"this_property": ["The learned potential PET-OMat, first guess at the structure, which DFT may not use (32 atoms): 13 s on 4 vCPUs (AMD EPYC).", "The learned potential PET-OMat, screening and relaxations of candidate slabs, 3 runs (at most 128 atoms): from 3.0 min (1 face) to 27 min (15 faces) on 16 vCPUs (AMD EPYC), summing to 34 min.", "r²SCAN relaxation in a fixed cell, 6 runs (cell with vacuum): from 25 s (64 atoms, 6 k-points, 7 steps) to 79 s (96 atoms, 6 k-points, 8 steps) on 16 vCPUs (AMD EPYC), summing to 4.3 min.", "r²SCAN single point, 13 runs: from 6 s (32 atoms, 3×3×3 k-mesh) to 53 s (96 atoms, 9 k-points, cell with vacuum) on 16 vCPUs (AMD EPYC), summing to 5.3 min.", "r²SCAN single point with band energies, 4 runs: from 7 s (32 atoms, 18 k-points, bands at 1 k-point) to 2.4 min (96 atoms, 9 k-points, bands at 17 k-points, cell with vacuum) on 16 vCPUs (AMD EPYC), summing to 4.6 min.", "r²SCAN single point with band energies (32 atoms, 12 k-points, bands at 1 k-point): 16 s on 4 vCPUs (AMD EPYC).", "HSE06 single point with band energies (32 atoms, 12 k-points, bands at 1 k-point): 20 s on 16 vCPUs (AMD EPYC).", "HSE06 single point, 3 runs (64 atoms, 4 k-points, cell with vacuum): 17 to 52 min each on 16 vCPUs (AMD EPYC), summing to 88 min.", "Together these used 37 vCPU-hours.", "These runs were for 3 cuts of its faces together."]}}